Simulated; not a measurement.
{"formula": "V2MoRu", "space_group": "P4/mmm", "property": "relaxed structure and formation energy", "method": {"name": "r²SCAN", "program": "dft", "known_error": "On alloys and other crystals with few anions or none in our tests, it missed measured formation enthalpies by 0.05 eV per atom and volumes by 1.5% on average. Its competing phases and elements may have used any of our builds. Put on one zero, their energies agreed within 0.13 meV per atom in nine of ten, but about one magnetic run in fifty ended in another state."}, "notes": ["A learned potential took the relaxation's first steps, and DFT finished it. No distortion of lower symmetry was looked for, except any that an order of spins or orbitals brings, so the crystal may be unstable against one.", "The hull is built from a list of measured and predicted phases of these elements, in the same method. Most of those were relaxed by a learned potential and then loosely by DFT, which in a few left the potential's cell as it was.", "In our tests the cohesive energies of 22 transition metals missed by 0.4 eV per atom on average, and a compound carries its elements' errors in proportion.", "The states at the Fermi level are averaged over about 0.1 eV.", "The formation energy is relative to bcc V, bcc Mo and hcp Ru."], "caution": "Some of these results are doubtful; see the notes after them.", "structure": {"cell": {"a": 4.275, "c": 3.013}, "sites": [["V", "2e", 0, 0.5, 0.5], ["Mo", "1a", 0, 0, 0], ["Ru", "1c", 0.5, 0.5, 0]], "relaxed_in": "r²SCAN", "before_relaxation": {"source": "a calculated one from the Open Quantum Materials Database", "space_group": "P4/mmm", "cell": {"a": 4.285, "c": 3.021}, "sites": [["V", "2e", 0, 0.5, 0.5], ["Mo", "1a", 0, 0, 0], ["Ru", "1c", 0.5, 0.5, 0]]}}, "values": {"formation_energy_eV_per_atom": -0.308, "energy_above_hull_meV_per_atom": 0, "cohesive_energy_eV_per_atom": 5.63, "band_gap_eV": 0.0, "states_at_fermi_level_per_eV_per_atom": 0.37, "unenhanced_sommerfeld_coefficient_mJ_per_K2_per_mol_of_atoms": 0.88, "density_g_per_cm3": 9.01, "volume_Å3_per_atom": 13.77, "magnetic_order": "none", "dimensions_of_bonding": 3, "is_polar": false, "nearest_neighbours_Å": {"V–Mo": 2.62, "V–Ru": 2.62}, "neighbours": {"V": "4 Mo at 2.62 Å, 4 Ru at 2.62 Å and 6 V (2 at 3.01 and 4 at 3.02 Å)", "Mo": "8 V at 2.62 Å, 2 Mo at 3.01 Å and 4 Ru at 3.02 Å", "Ru": "8 V at 2.62 Å, 2 Ru at 3.01 Å and 4 Mo at 3.02 Å"}, "lowest_mixture_of_other_formulas": [{"formula": "V3Mo2Ru", "space_group": "Cmmm", "share_of_atoms": 0.5, "formation_energy_eV_per_atom": -0.258, "structure_is_from": "Alexandria"}, {"formula": "V3MoRu2", "space_group": "Cmmm", "share_of_atoms": 0.5, "formation_energy_eV_per_atom": -0.309, "structure_is_from": "Alexandria"}], "energy_above_that_mixture_meV_per_atom": -24}, "notes_on_the_results": {"notes": ["Another structure of this formula, one from the Materials Project in space group Fm-3m, lies 1 meV per atom below the crystal, which counts as a tie, and has nearly the same volume.", "No lower state came from starting with parallel or opposed spins."]}, "run_times": {"relaxation_and_ground_state": ["The learned potential PET-OMat, first guess at the structure, which DFT may not use (4 atoms): 7 s on 4 vCPUs (Intel Xeon).", "r²SCAN single point, 9 runs: from 5 s (4 atoms, 160 k-points, spin-polarised) to 14 s (8 atoms, 256 k-points, spin-polarised, light settings) on 4 vCPUs (AMD EPYC), summing to 84 s.", "r²SCAN relaxation (4 atoms, 648 k-points, 5 steps): 11 s on 4 vCPUs (AMD EPYC).", "r²SCAN relaxation (4 atoms, 3,630 k-points, 4 steps): 10 s on 16 vCPUs (AMD EPYC).", "r²SCAN single point with band energies (4 atoms, 784 k-points, bands at 354 k-points): 10 s on 4 vCPUs (AMD EPYC).", "Together these used 10 vCPU-minutes."]}}